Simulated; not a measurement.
{"formula": "Cs2Pb2I5Br", "space_group": "Amm2", "property": "relaxed structure and formation energy", "method": {"name": "r²SCAN+rVV10", "program": "dft"}, "notes": ["The values with spin–orbit coupling rest on a further run, with no atom moved. All the others leave it out. In our tests on four compounds of Pb, formation energies lay 0.12 eV per atom below measured enthalpies on average without the coupling, and 0.03 below with it.", "The hull is built from a list of measured and predicted phases of these elements, in the same method. Most of those were relaxed by a learned potential and then loosely by DFT, which in a few left the potential's cell as it was.", "Without spin–orbit coupling, which lowers free atoms of Tl, Pb, Bi and Po, the cohesive energy is too high.", "A label such as Cs1 counts that element's sites, in the structure's order.", "The formation energy is relative to bcc Cs, fcc Pb, solid I₂ and solid Br₂.", "Our list of phases has no other structure of this formula, so none was compared.", "Without spin–orbit coupling, the gap in r²SCAN+rVV10 of a compound of Pb, Bi or Po can be far wider than the real one, as it is in PbTe and Bi₂Te₃.", "With spin–orbit coupling a gap in r²SCAN+rVV10 is usually too narrow, so it needn't be nearer the real one than the gap without."], "caution": "Some of these results are doubtful; see the notes after them.", "structure": {"cell": {"a": 6.369, "b": 11.766, "c": 12.271}, "sites": [["Cs", "2a", 0, 0, 0], ["Cs", "2a", 0, 0, 0.4559], ["Pb", "4e", 0.5, 0.2355, 0.6998], ["I", "2b", 0.5, 0, 0.2601], ["I", "4d", 0, 0.2311, 0.7097], ["I", "4e", 0.5, 0.1841, 0.9532], ["Br", "2b", 0.5, 0, 0.6136]], "relaxed_in": "r²SCAN+rVV10", "before_relaxation": {"source": "a calculated one, made by putting other elements into a structure from the Materials Project or the Crystallography Open Database and relaxing it with the learned potential PET-OMat", "space_group": "Amm2", "cell": {"a": 6.502, "b": 12.073, "c": 12.516}, "sites": [["Cs", "2a", 0, 0, 0], ["Cs", "2a", 0, 0, 0.4826], ["Pb", "4e", 0.5, 0.2394, 0.7218], ["I", "2b", 0.5, 0, 0.2854], ["I", "4d", 0, 0.2411, 0.7233], ["I", "4e", 0.5, 0.1855, 0.9735], ["Br", "2b", 0.5, 0, 0.6476]]}}, "values": {"formation_energy_eV_per_atom": -1.213, "energy_above_hull_meV_per_atom": 32, "cohesive_energy_eV_per_atom": 2.86, "band_gap_eV": 1.83, "gap_is_direct": true, "least_direct_gap_eV": 1.83, "density_g_per_cm3": 5.04, "volume_Å3_per_atom": 45.98, "magnetic_order": "none", "formation_energy_with_spin_orbit_eV_per_atom": -1.158, "band_gap_with_spin_orbit_eV": 0.86, "least_direct_gap_with_spin_orbit_eV": 0.86, "dimensions_of_bonding": 3, "is_polar": true, "nearest_neighbours_Å": {"Pb–Br": 2.97, "Pb–I": 3.17, "Cs–Br": 3.73, "Cs–I": 3.89}, "neighbours": {"Cs1": "10 I at 3.89 to 4.51 Å", "Cs2": "2 Br at 3.73 Å and 6 I (2 at 3.99, 2 at 4.13 and 2 at 4.37 Å) [4 more I at 4.89 Å]", "Pb": "1 Br at 2.97 Å and 5 I (2 at 3.17, 2 at 3.19 and 1 at 3.20 Å) [PbBrI₅ octahedron, angles 86 to 100°]", "I1": "2 Pb at 3.20 Å (153° apart) and 4 Cs (2 at 3.99 and 2 at 4.51 Å)", "I2": "2 Pb at 3.19 Å (175° apart) and 4 Cs at 4.08 to 4.48 Å", "I3": "2 Pb at 3.17 Å (152° apart) and 2 Cs at 3.89 Å", "Br": "2 Pb at 2.97 Å (138° apart) and 2 Cs at 3.73 Å"}, "lowest_mixture_of_other_formulas": [{"formula": "CsPbI3", "space_group": "Pnma", "share_of_atoms": 0.833, "formation_energy_eV_per_atom": -1.196, "structure_is_from": "the Materials Project"}, {"formula": "CsPbBr3", "space_group": "Pnma", "share_of_atoms": 0.167, "formation_energy_eV_per_atom": -1.491, "structure_is_from": "the Materials Project"}], "energy_above_that_mixture_meV_per_atom": 32}, "notes_on_the_results": {"notes": ["DFT reaches this structure both by itself and after a learned potential has taken the relaxation's first steps. No distortion of lower symmetry was looked for, except any that an order of spins or orbitals brings, so the crystal may be unstable against one.", "The crystal's relaxation moved far from the starting structure.", "Through its 5 I and 1 Br, Pb shares corners with 6 Pb (Pb–Br/I–Pb 138 to 175°). That count leaves out Cs.", "No moments survive from a start with parallel spins.", "The band gap is direct, at the zone-boundary point k = (0.5, 0, 0). Here k is in the reciprocal axes of the conventional cell."], "on_the_method": {"known_error": "On compounds with a large volume per atom in our tests, it missed measured formation enthalpies by 0.06 eV per atom and volumes by 1.7% on average. Its competing phases and elements may have used any of our builds. Put on one zero, their energies agreed within 0.13 meV per atom in nine of ten, but about one magnetic run in fifty ended in another state."}}, "run_times": {"relaxation_and_ground_state": ["The learned potential PET-MAD, first guess at the structure, which DFT may not use (10 atoms): 12 s on 4 vCPUs (Intel Xeon).", "r²SCAN+rVV10 single point, 3 runs (10 atoms): from 14 s (3×3×3 k-mesh) to 37 s (24 k-points, spin-polarised) on 4 vCPUs (Intel Xeon), summing to 86 s.", "r²SCAN+rVV10 relaxation (10 atoms, 24 k-points, 6 steps): 37 s on 4 vCPUs (Intel Xeon).", "r²SCAN+rVV10 relaxation, 2 runs (10 atoms): 5 s (3×3×3 k-mesh, 5 steps) and 14 s (90 k-points, 4 steps) on 16 vCPUs (AMD EPYC).", "r²SCAN+rVV10 single point with band energies (10 atoms, 24 k-points, bands at 49 k-points): 12 s on 16 vCPUs (Intel Xeon).", "r²SCAN+rVV10 single point with band energies (10 atoms, 24 k-points, bands at 22 k-points): 32 s on 4 vCPUs (Intel Xeon).", "r²SCAN+rVV10+SOC single point with band energies, 2 runs (10 atoms, 3×3×3 k-mesh): 16 s (with a search for the band edges over many further k-points) and 27 s (bands at 10 k-points) on 16 vCPUs (Intel Xeon).", "Together these used 31 vCPU-minutes."]}}